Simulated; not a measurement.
{"formula": "CuFeS2", "space_group": "I-42d", "property": "infrared spectrum", "method": {"name": "r²SCAN, from the harmonic vibrations at Γ and the Born charges, with those charges from Berry phases, and with the electronic permittivity in HSE06", "program": "dft", "known_error": "In our tests of r²SCAN on 200 measured infrared and Raman lines of 41 crystals, half of the frequencies were within 1.6% and nine in ten within 7%, soft ones worst, but no intensity was compared with a measurement; none of those tests was on a magnet."}, "notes": ["In our tests HSE06's electronic permittivity was 5% below the measured one in MnO, and 7 to 25% below PBEsol+U's in four oxides.", "By symmetry, the optical modes are A1 + 3B1, seen in Raman spectra alone; 3B2 + 6E, seen in both Raman and infrared spectra; and 2A2, seen in neither.", "Only a few kinds of bond are examined in naming a mode's motion, so it may also stretch others.", "The magnetic order has less symmetry than the atoms, and the modes are averaged over its domains, so any splitting that it causes is left out.", "The lines are at their harmonic, transverse frequencies. Stability away from Γ wasn't calculated. Intensities are areas, averaged over directions and for a mole of the formula as it's written. A relative one has the largest as 100, and is null where symmetry forbids the line. Brackets give the direction of the field that is absorbed. Only the main shares of the kinetic energy are given.", "The remaining notes are on the crystal's structure and ground state.", "r²SCAN's large moments can open a gap in a chalcogenide or pnictide of Fe, Co or Ni that is really a metal, as FeSe is, though a real gap may also be over twice as wide.", "r²SCAN can choose the wrong magnetic order, or give one to a crystal that really has none."], "caution": "Some of these results are doubtful; see the notes after them.", "values": {"infrared_active_lines": 9, "strongest_line_cm-1": 361, "its_intensity_km_per_mol": 408, "total_intensity_km_per_mol": 1312, "highest_polar_longitudinal_frequency_cm-1": 400, "lines": [{"frequency_cm-1": 83, "symmetry": "E (⊥ c)", "relative_intensity": 0, "raman_active": true, "kinetic_energy": "Cu 74%, S 19%"}, {"frequency_cm-1": 98, "symmetry": "B2 (∥ c)", "relative_intensity": 0, "raman_active": true, "kinetic_energy": "Cu 45%, Fe 37%, S 18%"}, {"frequency_cm-1": 99, "symmetry": "B1", "relative_intensity": null, "raman_active": true, "kinetic_energy": "Cu 64%, Fe 21%"}, {"frequency_cm-1": 111, "symmetry": "E (⊥ c)", "relative_intensity": 0, "raman_active": true, "kinetic_energy": "Fe 53%, S 26%, Cu 22%"}, {"frequency_cm-1": 182, "symmetry": "E (⊥ c)", "relative_intensity": 0, "raman_active": true, "kinetic_energy": "Cu 49%, Fe 39%", "motion": "stretches Cu–S"}, {"frequency_cm-1": 196, "symmetry": "B1", "relative_intensity": null, "raman_active": true, "kinetic_energy": "Fe 52%, Cu 34%"}, {"frequency_cm-1": 266, "symmetry": "B2 (∥ c)", "relative_intensity": 17, "raman_active": true, "kinetic_energy": "S 75%, Cu 20%", "motion": "stretches Cu–S"}, {"frequency_cm-1": 269, "symmetry": "E (⊥ c)", "relative_intensity": 15, "raman_active": true, "kinetic_energy": "S 77%, Cu 20%", "motion": "stretches Cu–S"}, {"frequency_cm-1": 291, "symmetry": "A2", "relative_intensity": null, "raman_active": false, "kinetic_energy": "S 100%", "motion": "stretches Cu–S"}, {"frequency_cm-1": 301, "symmetry": "A1", "relative_intensity": null, "raman_active": true, "kinetic_energy": "S 100%"}, {"frequency_cm-1": 323, "symmetry": "E (⊥ c)", "relative_intensity": 99, "raman_active": true, "kinetic_energy": "S 62%, Fe 36%", "motion": "stretches Fe–S"}, {"frequency_cm-1": 337, "symmetry": "A2", "relative_intensity": null, "raman_active": false, "kinetic_energy": "S 100%", "motion": "stretches Fe–S"}, {"frequency_cm-1": 343, "symmetry": "B1", "relative_intensity": null, "raman_active": true, "kinetic_energy": "S 72%, Fe 26%", "motion": "stretches Fe–S"}, {"frequency_cm-1": 350, "symmetry": "E (⊥ c)", "relative_intensity": 89, "raman_active": true, "kinetic_energy": "S 69%, Fe 31%", "motion": "stretches Fe–S"}, {"frequency_cm-1": 361, "symmetry": "B2 (∥ c)", "relative_intensity": 100, "raman_active": true, "kinetic_energy": "S 73%, Fe 27%", "motion": "stretches Fe–S"}]}, "structure": {"cell": {"a": 5.262, "c": 10.398}, "sites": [["Cu", "4a", 0, 0, 0], ["Fe", "4b", 0, 0, 0.5], ["S", "8d", 0.2548, 0.25, 0.125]], "relaxed_in": "r²SCAN", "starting_structure": "a measured one from the Crystallography Open Database"}, "ground_state": {"method": "r²SCAN", "program": "dft", "energy_above_hull_meV_per_atom": 0, "magnetic_order": "antiferromagnetic"}, "notes_on_the_results": {"notes": ["The second strongest line, at 323 cm⁻¹, is 99% as strong as the strongest, so a small error could make them change places.", "The Born charges, as means over directions and each element's atoms, are 0.65 for Cu, 3.01 for Fe and −1.83 for S. A line's dipole needn't follow from the mean Born charges, since their principal values run from −3.18 to −0.61 for S."]}, "run_times": {"this_property": ["r²SCAN finite-difference Γ-point phonons with their ground state (8 atoms, 245 k-points, spin-polarised): 11 min on 16 vCPUs (AMD EPYC).", "r²SCAN single point with Berry-phase polarisation, 13 runs (8 atoms, 7×7×7 k-mesh, spin-polarised): 55 to 90 s each on 16 vCPUs (AMD EPYC), summing to 18 min.", "HSE06 single point (8 atoms, 4×4×4 k-mesh, spin-polarised): 42 s on 16 vCPUs (AMD EPYC).", "HSE06 DFPT permittivity and Born charges with their ground state (8 atoms, 4×4×4 k-mesh, 4×4×4 k-mesh for the field's response in a reduced basis, 8×8×8 k-mesh for the sum of the electric susceptibility, 3×3×3 k-mesh for the exact exchange in that response, spin-polarised): 28 min on 32 vCPUs (AMD EPYC).", "Together these used 22 vCPU-hours."]}}